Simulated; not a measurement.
{"formula": "MgWF6", "space_group": "R-3", "property": "electric field gradients and quadrupole couplings", "method": {"name": "r²SCAN+U (U = 3 eV on W)", "program": "dft", "known_error": "In our tests on 74 crystals, none a known magnet or with a U, 83 quadrupole couplings lay typically 10% from the measured ones, but small ones can be far off, and in four salts with nearly degenerate d orbitals Fe's Mössbauer splittings were mostly 1.6 to 3 times too large."}, "notes": ["The gradients are for atoms at rest. Vzz is the tensor's principal value of largest size. A coupling is the size of eQVzz/h, for the isotope's tabulated quadrupole moment Q (Stone, IAEA, INDC(NDS)-0833, 2021).", "Spin–orbit coupling is left out, which can move the gradients at and beside W. In our tests it moved some heavy elements' by next to nothing, and Bi's in Bi₂Se₃ by over half.", "We haven't compared a gradient at W with measurement, so the known error doesn't cover it.", "The gradients are those of the magnetic state, whose order, uneven filling of the orbitals or slight distortion can give a site a gradient or an asymmetry that the structure's symmetry forbids. Where it makes a site's atoms differ, the largest is given. An NQR line leaves out the hyperfine field of that order, which would split it.", "The remaining notes are on the crystal's structure and ground state.", "The gap in r²SCAN+U may be too narrow, but a U on Mo or W can also open a gap in a crystal that is really a metal.", "The magnetic orders were compared without spin–orbit coupling, which is strong on W, and can change which is lowest.", "r²SCAN+U can choose the wrong magnetic order, or give one to a crystal that really has none."], "caution": "The crystal's structure or ground state is in some doubt; see the notes after the results.", "values": {"sites": {"Mg": {"Vzz_1e21_V_per_m2": -0.183, "asymmetry": 0.0, "Vzz_axis": "along c", "isotope": "25Mg", "quadrupole_coupling_size_MHz": 0.881, "highest_NQR_line_MHz": 0.264}, "W": {"Vzz_1e21_V_per_m2": 33.0, "asymmetry": 0.0}, "F": {"Vzz_1e21_V_per_m2": 10.0, "asymmetry": 0.22}}}, "structure": {"cell": {"a": 5.142, "c": 14.021}, "sites": [["Mg", "3a", 0, 0, 0], ["W", "3b", 0, 0, 0.5], ["F", "18f", 0.003, 0.3874, 0.2512]], "relaxed_in": "r²SCAN+U (U = 3 eV on W)", "starting_structure": "a calculated one from the Materials Project"}, "ground_state": {"method": "r²SCAN+U", "program": "dft", "energy_above_hull_meV_per_atom": 0, "magnetic_order": "ferromagnetic", "kind_of_order_is_decided_in_this_method": false}, "notes_on_the_results": {"notes": ["The remaining notes are on the crystal's structure and ground state.", "The magnetic order is undecided, since the lowest states are too close to rank with confidence.", "The electrons with a U may settle in several states, and this is the lowest that a search found in this cell."]}, "run_times": {"this_property": ["r²SCAN+U single point with electric field gradients (8 atoms, 8×8×8 k-mesh, spin-polarised): 8 s on 16 vCPUs (AMD EPYC)."]}}